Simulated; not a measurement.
{"formula": "Sc2ZrCo", "space_group": "Pnma", "property": "electric field gradients and quadrupole couplings", "method": {"name": "r²SCAN", "program": "dft", "known_error": "In our tests on 74 crystals, 83 quadrupole couplings of various elements lay typically 10% from the measured ones, and within 25% four times in five, though small ones can be far off."}, "notes": ["The gradients are for atoms at rest. Vzz is the tensor's principal value of largest size. A coupling is the size of eQVzz/h, for the isotope's tabulated quadrupole moment Q (Stone, IAEA, INDC(NDS)-0833, 2021).", "The remaining notes are on the crystal's structure and ground state.", "r²SCAN puts the magnetic metals Cr, Fe and Co too low in energy beside many of their compounds, so one that has been made can seem unstable, most of all where that element is among its competing phases."], "caution": "Some of these results are doubtful; see the notes after them.", "values": {"sites": {"Sc": {"Vzz_1e21_V_per_m2": -2.66, "asymmetry": 0.9, "Vzz_axis": "at 87° to its shortest bond (to Co)", "isotope": "45Sc", "quadrupole_coupling_size_MHz": 14.1, "highest_NQR_line_MHz": 2.77}, "Zr": {"Vzz_1e21_V_per_m2": -4.29, "asymmetry": 0.44, "isotope": "91Zr", "quadrupole_coupling_size_MHz": 18.2, "highest_NQR_line_MHz": 5.29}, "Co": {"Vzz_1e21_V_per_m2": 7.84, "asymmetry": 0.97, "isotope": "59Co", "quadrupole_coupling_size_MHz": 79.6, "highest_NQR_line_MHz": 15.4}}}, "structure": {"cell": {"a": 6.32, "b": 8.787, "c": 5.81}, "sites": [["Sc", "8d", 0.1765, 0.0642, 0.1785], ["Zr", "4c", 0.0388, 0.25, 0.6259], ["Co", "4c", 0.3919, 0.25, 0.4673]], "relaxed_in": "r²SCAN", "starting_structure": "a calculated one from the Alexandria database"}, "ground_state": {"method": "r²SCAN", "program": "dft", "energy_above_hull_meV_per_atom": 49, "magnetic_order": "none"}, "notes_on_the_results": {"notes": ["At Zr and Co, a coarser mesh of k-points may change the gradient by up to a quarter, or by 0.04 × 10²¹ V/m² where it is small.", "Where the asymmetry is near 1, Vzz's sign and axis say little."]}, "run_times": {"this_property": ["r²SCAN single point with electric field gradients, 2 runs (16 atoms): 22 s (294 k-points) and 24 s (560 k-points) on 16 vCPUs (AMD EPYC)."]}}